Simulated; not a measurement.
{"formula": "TaNb4C4", "space_group": "I4/m", "property": "orbital make-up of the electronic states", "method": {"name": "r²SCAN, with Löwdin's projections of the states", "program": "our DFT code", "known_error": "In our tests on 61 crystals, our DFT code and VASP agreed within 0.05 eV on a centre and 1 point on a share nine times in ten, but another choice of orbitals often changes a share by 10 to 60% of itself, and typically moves a centre by 0.1 eV, or by 0.3 for an early metal's d and 0.7 for a metal's p."}, "notes": ["Our DFT code projects the states on free atoms' orbitals, made orthogonal by Löwdin's method, and our own script averages over energy, so counts and shares are approximate.", "A shell's centre is the mean energy of the middle 80% of its filled states, over all its element's atoms, and its marks are the means around their 10% and 90% points. Its count includes its share of the bonds, so a formally empty shell has one too.", "Energies are from the Fermi level, and states are counted down to −17 eV. A shell may have gaps between its marks, so its centre is a mean and needn't be a level. Weight in a distant band can pull a mark far out, and the centre too.", "Densities of states are of both spins, and are converged to about 5%, except beside narrow peaks and in dips. Those at the Fermi level are averaged over about 0.1 eV, so beside a steep edge they take in its tail.", "The rest of the states lies in shells that aren't named, such as most elements' outer s, or in no orbital, as between the atoms. Most metals' empty p shells aren't projected on, so their neighbours' counts and shares take in part of that weight.", "These states are calculated without spin–orbit coupling, which would split Ta 5d."], "structure": {"cell": {"a": 6.998, "c": 4.515}, "sites": [["Ta", "2a", 0, 0, 0], ["Nb", "8h", 0.1918, 0.392, 0], ["C", "8h", 0.097, 0.7013, 0]], "relaxed_in": "r²SCAN", "starting_structure": "a calculated one from the Alexandria database"}, "values": {"filled_shells": {"Ta 5d": {"electrons_per_atom": 3.8, "centre_eV": -3.24, "lower_mark_eV": null, "upper_mark_eV": -0.5}, "Nb 4d": {"electrons_per_atom": 4.0, "centre_eV": -4.01, "lower_mark_eV": null, "upper_mark_eV": -0.9}, "C 2p": {"electrons_per_atom": 3.2, "centre_eV": -4.64, "lower_mark_eV": -6.4, "upper_mark_eV": -2.6}}, "states_at_the_fermi_level_per_eV_per_atom": 0.34, "mean_states_per_eV_per_atom_in_ranges_from_the_fermi_level": {"−1.5 to 0 eV": 0.34, "−0.3 to 0 eV": 0.33, "0 to 0.3 eV": 0.36, "0 to 1.5 eV": 0.41}, "shares_at_the_fermi_level_percent": {"Nb 4d": 61, "Ta 5d": 20, "C 2p": 16, "the rest": 3}, "states_at_the_fermi_level_per_eV_per_atom_of_its_element": {"Ta 5d": 0.6, "Nb 4d": 0.46, "C 2p": 0.13}}, "ground_state": {"method": "r²SCAN", "program": "our DFT code", "energy_above_hull_meV_per_atom": 40, "magnetic_order": "none"}, "notes_on_the_results": {"notes": ["Part of Ta 5d lies far down, among the s bands, which pull its lower mark down to −8.7 eV, so that isn't given as a value.", "Part of Nb 4d lies far down, among the s bands, which pull its lower mark down to −9.4 eV, so that isn't given as a value.", "Within 1.5 eV of the Fermi level the density of states, per eV and atom and averaged over about 0.1 eV, is highest (0.58) at the upper end of that range. Within 1.5 eV of the Fermi level it is lowest (0.22) at the lower end of that range."]}, "run_times": {"this_property": ["Our DFT code, r²SCAN single point with density of states (9 atoms, 9×9×9 k-mesh, 17×17×17 k-mesh for the density of states): 22 s on 16 vCPUs (AMD EPYC)."]}}